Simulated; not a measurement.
{"formula": "LiFe(SeO4)Cl", "space_group": "P2_1/m", "property": "orbital make-up of the electronic states", "method": {"name": "r²SCAN+U (U = 2.5 eV on Fe), with Löwdin's projections of the states", "program": "our DFT code", "known_error": "In our tests on eleven compounds of Cr to Ni, VASP's U, which acts on other orbitals than our DFT code's, gave the d states 1 to 9 points more of the valence edge, in one made the lowest empty state another band's, and moved the d states' centre up by up to 0.4 eV and the anion's p down by up to 0.6 in the five where those were compared, while another choice of orbitals often changes a share by 10 to 60% of itself."}, "notes": ["Our DFT code projects the states on free atoms' orbitals, made orthogonal by Löwdin's method, and our own script averages over energy, so counts and shares are approximate.", "A shell's centre is the mean energy of the middle 80% of its filled states, over all its element's atoms, and its marks are the means around their 10% and 90% points. Its count includes its share of the bonds, so a formally empty shell has one too.", "What a shell has below the lowest energy that is counted, as in the 2s bands of N, O and F, is left out, so its count can be short.", "Energies are from the valence-band top, and states are counted down to −12 eV. A shell may have gaps between its marks, so its centre is a mean and needn't be a level. Weight in a distant band can pull a mark far out, and the centre too.", "The U lowers the filled states of the shell that it acts on and raises the empty ones, so these figures depend on its size.", "The shares of the highest filled and the lowest empty state are means over any states that are degenerate with them. Those within 0.3 eV can differ, since a flatter band nearby can outweigh that state.", "These states are calculated without spin–orbit coupling, which would split Se 4p.", "The remaining notes are on the crystal's structure and ground state.", "In our tests on oxides, the gap in r²SCAN with a U missed measured ones by 0.5 eV on average, and was about as often too wide as too narrow.", "r²SCAN+U can choose the wrong magnetic order, or give one to a crystal that really has none."], "caution": "Some of these results are doubtful; see the notes after them.", "values": {"filled_shells": {"Fe 3d": {"electrons_per_atom": 6.2, "centre_eV": -3.29, "lower_mark_eV": -5.7, "upper_mark_eV": -0.3}, "Se 4p": {"electrons_per_atom": 1.4, "centre_eV": -7.16, "lower_mark_eV": -8.0, "upper_mark_eV": -4.4}, "Cl 3p": {"electrons_per_atom": 5.7, "centre_eV": -2.69, "lower_mark_eV": -4.7, "upper_mark_eV": -1.7}, "O 2p": {"electrons_per_atom": 5.0, "centre_eV": -4.06, "lower_mark_eV": -7.9, "upper_mark_eV": -2.0}}, "shares_within_0.3_eV_of_the_valence_band_top_percent": {"Fe 3d": 88, "Cl 3p": 7, "O 2p": 3, "the rest": 2}, "shares_within_0.3_eV_of_the_conduction_band_bottom_percent": {"Fe 3d": 27, "O 2p": 25, "Cl 3p": 1, "the rest": 47}, "shares_of_the_highest_filled_state_percent": {"Fe 3d": 87, "Cl 3p": 7, "O 2p": 4, "the rest": 2}, "shares_of_the_lowest_empty_state_percent": {"O 2p": 27, "Cl 3p": 1, "Fe 3d": 1, "the rest": 71}}, "structure": {"cell": {"a": 4.991, "b": 6.813, "c": 6.73, "beta": 91.08}, "sites": [["Li", "2a", 0, 0, 0], ["Fe", "2e", 0.3576, 0.25, 0.2635], ["Se", "2e", 0.5027, 0.25, 0.7658], ["Cl", "2e", 0.8421, 0.25, 0.242], ["O", "2e", 0.2774, 0.25, 0.9459], ["O", "2e", 0.3262, 0.25, 0.5592], ["O", "4f", 0.3016, 0.5562, 0.2142]], "relaxed_in": "r²SCAN+U (U = 2.5 eV on Fe)", "starting_structure": "a calculated one from the Open Quantum Materials Database"}, "ground_state": {"method": "r²SCAN+U", "program": "our DFT code", "energy_above_hull_meV_per_atom": 67, "magnetic_order": "antiferromagnetic"}, "notes_on_the_results": {"notes": ["The rest of the states lies in shells that aren't named, such as most elements' outer s, or in no orbital, as between the atoms. At the conduction-band bottom it is so large that the named shells are a poor description. Most metals' empty p shells aren't projected on, so their neighbours' counts and shares take in part of that weight.", "The remaining notes are on the crystal's structure and ground state.", "The electrons with a U may settle in several states, and this is the lowest that a search found in this cell."]}, "run_times": {"this_property": ["Our DFT code, r²SCAN+U single point with density of states (32 atoms, 4×4×4 k-mesh, 576-point k-mesh for the density of states, spin-polarised): 7.7 min on 16 vCPUs (Intel Xeon)."]}}